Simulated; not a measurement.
{"film": "RhAl", "face": "RhAl(110)", "precursor": "Rh(acac)3", "co_reactants": ["Al(CH3CH(CH2)CH3)3"], "abbreviations": {"CH3CH(CH2)CH3": "isobutyl, C4H9", "Hacac": "acetylacetone (enol), C5H8O2", "acac": "acetylacetonate, C5H7O2"}, "about": "A calculated cycle of thermal atomic layer deposition (ALD), in growth on one face of the film itself, so it says nothing of nucleation on another material. Its values are calculated, and use a measurement only where they say so. The precursor and the process may never have been tried, and volatility wasn't calculated. * marks an adsorbed species, (g) a gas and (s) a solid. Formulas show which atoms are joined, and no multiple bonds.", "caveat": "In rev-vdW-DF2's tests of this slab with Cl, CO and an adatom, a finer k-mesh than the energies' moved an energy of adsorption by up to 0.04 eV (2.3%), a wider cell (where the site was the same) by 0.009 eV (0.5%), and more held layers by 0.06 eV (3.7%), where the percentages are of those energies' mean size.", "series": ["Thermal ALD on RhAl(110) with Al(CH3CH(CH2)CH3)3, in which the metal's precursor changes", "Thermal ALD on RhAl(110) from Rh(acac)3, in which the co-reactant changes", "Thermal ALD from Rh(acac)3 and Al(CH3CH(CH2)CH3)3, in which the film or its face changes"], "conditions": "Rh(acac)3 at 10 Pa for 2 s, then Al(CH3CH(CH2)CH3)3 at 100 Pa for 10 s, each followed by 5 s in vacuum.", "method": {"slab": "The slab was cut from the crystal at rev-vdW-DF2's lattice (a = 2.990 Å), and is 6.4 Å thick, with its lowest 50% of atoms held and Al and Rh outermost. In rev-vdW-DF2 it had the lowest surface energy of 8 endings of 5 low-index faces that aren't polar, each in its smallest cell, at chemical potentials midway between those of the film's equilibria with its two neighbouring solids.", "dft": "Plane-wave PAW DFT in our DFT code. Each adsorbed fragment and each step was calculated alone on a slab about 11 to 14 Å wide. Learned potentials proposed poses and paths, and rev-vdW-DF2 gave the structures and the adsorbates' harmonic vibrations. r²SCAN+rVV10, optB88-vdW and RPBE are single points on those. optB88-vdW is close kin to rev-vdW-DF2, so their agreement shows little. RPBE has no dispersion, and can leave a molecule unbound on those structures, which acts as a false barrier to its landing, so its kinetics means little for bulky precursors.", "network": "The steps were listed by rule: the loss of each ligand, the scissions of small fragments, chosen transfers of H and of ligands, and the ways to volatile products. A step outside that list may be faster. A metal complex or silane that any of our cycles doses is taken only in the pose in which it lands, even where a step makes it on the face. Some have a form that is lower by 0.2 to about 2 eV, so such a step can be far too slow. A larger ligand breaks down only by the one or two routes that a rough search with the learned potential PET-MAD found easiest, and takes H in one order. That choice matters: for one Ru precursor, adding other cycles' carbon fragments cut the growth 7 to 600 times, and the precursor's own deposition thousands of times. The co-reactant by itself runs on all this cycle's steps, which depend on the precursor's ligands, so its own deposit, and whether growth counts as self-limited, can differ greatly between cycles on one face.", "rates": "Harmonic transition-state theory, on the adsorbates' own modes less a saddle's lowest, with those under 50 cm⁻¹ raised to that, and ideal gases with their full entropy. There's no tunnelling, and equivalent paths count once. Diffusion and a molecule's landing in its adsorbed state are assumed to have no barrier. An atom joins or leaves a solid, with no barrier, as a bare adatom. On a flat face a lone one usually lies well above the solid, so the last ligand may leave more easily at a real step or island. A metal atom can also do so with one of the face's O, as at a kink, and in a further run with one halogen. Either can give etching, which may or may not be real. Where DFT's layers of a compound film's own elements, or of Al or Zn, gather into islands, atoms also pass straight between those and the solids, which can speed etching as well as growth, though a step's values are a lone adatom's. Other atoms first have to leave theirs.", "simulation": "Our own mean-field rate equations, with 15 sites a nm² and nothing fitted to measurements, ran from the clean face for up to 100 cycles. Residues can go on building up for thousands, so even a growth that isn't marked as still changing may later fall, or stop. By-products never return, one with a metal, Si or B but no C or H leaves no faster than its vapour pressure in that functional allows (where it isn't also a reactant, and the calculated solids and 100 Pa of O2 can make it up; RPBE's is often many powers of ten above the others', and can give false etching), and the face keeps its structure. In a cycle, residues stay on top and block the face, and a solid that their chemical potentials favour is only noted. The precursor was also run by itself, on the steps that all its cycles on this face share, and once more with its metal's carbides, nitrides, oxides and phosphides free to grow and one atomic layer of the film within reach. Any carbon of its own can also become graphite, with no barrier, in a third such run, and in no other. In those three its own O, and its N except on a nitride, are crowded as its other fragments are. No other solid has a surface of its own, so the model can miss the growth of an oxide that ends a real window. The cycles ended sooner only where they repeated exactly, or were very slow to integrate. Any others are marked as still changing if their deposit varied by over 5% plus 0.005 atoms a nm² in the last 30, unless they swing. A swing's mean can depend on the time steps. The metal and each calculated compound of the film's two elements can grow, with no barrier to nucleation or to mixing, though a bare metal atom reaches a compound only through its pure solid, and one atomic layer of the earlier film can react in each cycle, or in the whole of a reactant's run by itself. Many windows rest on that depth. Bare foreign adatoms that are under 1e-20 a site name no solid, unless the face also holds islands of them, or bare carbon chains.", "crowding": "A fragment's binding weakens as in DFT's layers of it, or of one with the same two or more atoms other than H, and steeply beyond the densest, which a small cell can make too sharp for a large ligand. Any other, and NH3, is raised by the layer's spreading pressure times its van der Waals footprint, and if it's volatile by at most its binding. Any attraction in DFT's layers is left out, unless single atoms gather into islands. A gas with a calculated vapour pressure counts as volatile above 1e-4 Pa, a sharp switch that can itself start or stop the growth. Only this cycle's own layers lend their curves, so another cycle on this face may crowd the same fragment differently. A molecule that may lie on top of the layer takes almost no room, so one that evaporates slowly can pile up past a layer. A metal complex's saddle is raised as its reactants are, and any other by the mean of its two sides. There are no hydrogen bonds between unlike species, so NH3 and H2O are hindered too much. In 5678 of our rev-vdW-DF2 calculations of a fragment or a saddle in a layer of another, made after this rule was chosen, the mean rise was 0.52 eV, and 0.80 eV by this rule, whose mean error was 0.50 eV (77% of the rises' mean size). 40% of those layers were of O, CO, Cl or F, and 75% on pure metals. A full layer can jam, since a step's products need their whole size in it, which can give a false lack of growth. Growth can be very sensitive to those sizes: making one residue 7% smaller cut one cycle's a hundredfold, and giving fragments that differ only in H their own sizes, in place of one, moved some onsets by over 200 K, in several functionals alike. The model also assumes that H crowds only H, that bare metal atoms crowd only each other, that a co-reactant's own O, N, halogen, Si, B, Al or Zn species crowd only each other (but for O beside a halide or oxide precursor), and that all the rest crowd each other. In DFT's layers those groups do crowd each other. The assumption stands in for a real layer's defects and for reactions on top of it, so the groups' amounts can add up to more than a real face holds. One further run has a single group. Where a layer was calculated in two cells, and its lone fragment binds more strongly in the wider one than in the narrower, that gain is left out, as is any smaller repulsion."}, "checks_against_measurements": ["This model missed our pass mark against published processes (70% of each outcome right, and temperatures within 50 K, better than guessing their median and 75% in order). So did an earlier version, whose cases guided its changes. It ran at its own doses, on flat faces, and is fitted to no case, but wasn't built blind to any. Growth counted, self-limited or not, at any temperature that the paper tried, unless one foreign solid stayed favoured. The figures are rev-vdW-DF2's. Its new cases are too few for a pass. Of 6 processes that grew the metal, it grew it in 3, but all of those are just old cases with one more dose. In 6 that grew an oxide or a nitride, it grew no metal, but nothing else either. For 7 precursors, its temperatures of decomposition were a mean 219 K from the published ones (42% of the absolute temperature; +162 K with its sign), or 120 K (23%; +40 K) if their carbon can become graphite, against 85 K for guessing their median. Many of the published ones are only upper bounds, and one is disputed. On the old cases, which are no test of the changes, it grew the metal in 19 of the 24 that did (RPBE in 4, and rev-vdW-DF2 in 2 if every adsorbate crowds every other), and wrongly in 3 of the 11 that didn't. It was off by 78 K (16%; +58 K) in 18 lowest reported temperatures of growth, against 47 K for guessing, and by 267 K (50%; +255 K) in 8 of decomposition, or 126 K (24%; +37 K) with graphite, against 86 K. Temperatures outside 50 to 650 °C count as those ends, and without graphite 9 of the 15 precursors didn't decompose below 650 °C. Most of the processes that grew the metal burn the ligands of Ru, Rh or Ir, and none confirms the model's growth from a chloride, or of a silicide or an aluminide.", "Against the tabulated enthalpies of 26 whole reactions of 12 precursors (halides, carbonyls and RuO₄), for each molecule of precursor, the mean absolute error was 1.57 eV (47% of the mean size) in rev-vdW-DF2, 1.59 (47%) in r²SCAN+rVV10, 1.94 (57%) in optB88-vdW and 1.76 (52%) in RPBE. Every one was too far uphill in every method, so the methods' spread doesn't show this error. VASP repeated three of them in all but RPBE, and was a further 0.05 to 0.36 eV uphill (2% to 13% of the error). In rev-vdW-DF2, 93 differences between them of over 0.3 eV (5.1 on average) were 15% off, and 95% had the right sign. So rev-vdW-DF2 missed our pass mark (0.5 eV and 15%). For 3 that burn two precursors' ligands, the mean absolute error was 5.53 eV (8.9% of the mean size) in rev-vdW-DF2, 4.46 (7.1%) in r²SCAN+rVV10, 5.67 (9.1%) in optB88-vdW and 4.88 (7.8%) in RPBE. So rev-vdW-DF2 missed our pass mark (the same).", "Against 15 barriers of small molecules on Ru, Rh, Ir and NiAl, derived from measurements (three are those of functionals that match molecular beams, one of them RPBE), the mean absolute error was 0.41 eV (46% of the mean size) in rev-vdW-DF2, 0.50 (55%) in r²SCAN+rVV10, 0.35 (39%) in optB88-vdW and 0.16 (18%) in RPBE. On average rev-vdW-DF2 put the 7 from the gas 0.56 eV (77%) too low, the 5 splittings on the surface 0.29 eV (31%) too low and the 3 recombinations 0.28 eV (22%) too high. In rev-vdW-DF2, 29 differences between them of over 0.2 eV (0.87 on average) were 58% off, and 86% had the right sign. So rev-vdW-DF2 missed our pass mark (0.2 eV and 25%, with differences under 50% off and 85% right in sign). RPBE met it. Trends between faces are barely tested. No measured case had a halogen, a precursor or a large ligand, or was on Mo or a silicide.", "Against 9 binding energies of H, O and small molecules on Ru, Rh and Ir, derived from measurements, the mean absolute error was 0.33 eV (29% of the mean size) in rev-vdW-DF2, 0.49 (43%) in r²SCAN+rVV10, 0.33 (29%) in optB88-vdW and 0.29 (25%) in RPBE. In rev-vdW-DF2, all of them were too strong. RPBE's error is mostly that of NH₃ and two alkanes, which it binds too weakly or not at all. In rev-vdW-DF2, 7 differences between them of over 0.2 eV (0.61 on average) were 25% off, and 100% had the right sign. So rev-vdW-DF2 missed our pass mark (0.2 eV and 25%, with differences under 50% off and 85% right in sign). Trends between faces are barely tested. No measured case had a halogen, a precursor or a large ligand, or was on Mo or a compound."], "this_network": {"fragments": 83, "steps": {"with a saddle": 113, "with no saddle on their lowest proposed path": 2, "with an estimated top": 2}, "layers": 14}, "how_steps_are_given": "Each functional's list is the reaction energy and the barrier (electronic, in eV), and log10 of the rate constant per second at 200, 300 and 400 °C. All are for the bare face, and count from reactants that lie apart, so crowding changes them. A rate is the constant times each reactant's coverage, and a landing's is for one site at its dose's pressure. The bonds and the prefactor are rev-vdW-DF2's, and the prefactor goes with the electronic barrier at 300 °C. The lists of fastest steps rank only scissions, chosen transfers and desorption, and not additions or most other reverse steps, which may be faster.", "cycle": {"simulation": "rev-vdW-DF2's at 400 °C", "outcome": "the cycles deposit an excess of the co-reactant's metal, with solid C favoured; the co-reactant by itself, from the clean face, goes on depositing its own metal", "route": "A closed route for one unit of film, which doesn't run at any useful rate. It's pieced together from the commonest steps in any of that simulation's cycles, with a preference for taking up a co-reactant and for ordinary by-products.", "net": {"reaction": "Rh(acac)3(g) + Al(CH3CH(CH2)CH3)3(g) → RhAl(s) + 3 CH2CCH2(g) + 6 C2H4(g) + 6 CO(g) + 6 H2(g)", "electronic energy, and free energy at 200, 300 and 400 °C with each gas at 1 bar, in eV": {"rev-vdW-DF2": [18.09, 1.98, -0.87, -3.7], "r²SCAN+rVV10": [20.01, 3.89, 1.04, -1.79], "optB88-vdW": [17.76, 1.65, -1.2, -4.04], "RPBE": [13.96, -2.15, -5.0, -7.83]}, "agreement": "The functionals disagree on the sign at 300 °C, where they differ by up to 6.04 eV, or 298% of its mean size.", "by_other_methods": {"about": "Enthalpy at 298 K, partly from measurement. The gases and the solid's free atoms are in each method, in Gaussians, with rev-vdW-DF2's vibrations. The atoms condense by their elements' measured enthalpies of sublimation (CRC Handbook, 2000), and a compound forms from its elements in rev-vdW-DF2. It has no spin–orbit coupling, whose lowering of a heavy atom would put deposition further downhill. No rate or simulation uses it. Against the tabulated enthalpies of 12 reductions of gaseous halides and oxides by H₂, the mean absolute error was 0.46 eV (20% of the mean size) in ωB97M-V, 0.55 (23%) in ωB97M(2) and 0.35 (15%) in CCSD(T). So ωB97M-V missed our pass mark (0.5 eV and 15%). On the 26 reactions by which the slabs' methods were checked, the mean absolute error was 0.72 eV (21% of the mean size) in ωB97M-V, 0.85 (25%) in ωB97M(2) and 0.32 (9.4%) in CCSD(T). On the 3 that burn ligands, the mean absolute error was 1.68 eV (2.7% of the mean size) in ωB97M-V, 1.68 (2.7%) in ωB97M(2) and 0.32 (2.1%) in CCSD(T) (on the 1 that gave a value). No scored case had Rh or Ir.", "enthalpy_at_25_°C_eV": {"ωB97M-V": 14.09, "ωB97M(2)": 14.57}}}, "doses": [{"dose": "Rh(acac)3", "sum": "Rh(acac)3(g) + Al* → RhAl(s) + 3 CCCHCC* + 6 H2(g) + 6 H* + 6 O*", "steps": [{"step": "Rh(acac)3(g) → Rh(acac)3*", "rev-vdW-DF2": [-1.55, 0.0, 3.6, 3.6, 3.5], "r²SCAN+rVV10": [-2.05, 0.0, 3.6, 3.6, 3.5], "optB88-vdW": [-1.6, 0.0, 3.6, 3.6, 3.5], "RPBE": [1.96, 1.96, -26.7, -23.0, -20.4]}, {"step": "Rh(acac)3* → Rh(acac)2* + acac*", "note": "Its top is the highest of several saddles.", "rev-vdW-DF2": [-2.33, 2.8, 4.8, 6.3], "r²SCAN+rVV10": [-2.16, 1.18, 2.0, 4.2, 5.8], "optB88-vdW": [-2.41, 0.96, 4.4, 6.2, 7.4], "RPBE": [-1.94, 0.56, 8.6, 9.7, 10.4], "bonds_at_the_saddle": "Rh–O 2.09 Å", "log10_prefactor": 14.6}, {"step": "Rh(acac)2* → Rh(CH3C(O)CC(CH3)O)(acac)* + H*", "rev-vdW-DF2": [0.03, 0.63, 8.0, 8.9, 9.5], "r²SCAN+rVV10": [-0.04, 0.64, 7.9, 8.8, 9.4], "optB88-vdW": [0.15, 0.77, 6.5, 7.6, 8.4], "RPBE": [-0.37, 2.8, 4.6, 5.8], "bonds_at_the_saddle": "C–H 1.79 Å", "log10_prefactor": 14.4}, {"step": "Rh(CH3C(O)CC(CH3)O)(acac)* → Rh(acac)* + CH3C(O)CC(CH3)O*", "rev-vdW-DF2": [-0.26, 0.54, 7.8, 8.8, 9.5], "r²SCAN+rVV10": [-0.27, 0.51, 8.1, 9.1, 9.8], "optB88-vdW": [-0.25, 0.55, 7.7, 8.8, 9.5], "RPBE": [0.06, 0.65, 6.6, 7.9, 8.7], "bonds_at_the_saddle": "Rh–C 2.87 Å", "log10_prefactor": 13.6}, {"step": "Rh(acac)* → Rh(CH3C(O)CC(CH3)O)* + H*", "rev-vdW-DF2": [0.01, 0.67, 7.3, 8.3, 9.0], "r²SCAN+rVV10": [0.05, 0.75, 6.5, 7.6, 8.4], "optB88-vdW": [0.12, 0.8, 6.0, 7.2, 8.1], "RPBE": [-0.03, 0.62, 7.8, 8.7, 9.4], "bonds_at_the_saddle": "C–H 1.61 Å", "log10_prefactor": 14.2}, {"step": "Rh(CH3C(O)CC(CH3)O)* → Rh* + CH3C(O)CC(CH3)O*", "rev-vdW-DF2": [0.08, 0.19, 10.5, 11.0, 11.3], "r²SCAN+rVV10": [0.07, 0.21, 10.3, 10.8, 11.1], "optB88-vdW": [0.04, 0.09, 11.6, 11.9, 12.1], "RPBE": [-0.11, 0.05, 12.0, 12.2, 12.4], "bonds_at_the_saddle": "Rh–C 2.74 Å", "log10_prefactor": 12.7}, {"step": "acac* → CH3C(O)CC(CH3)O* + H*", "rev-vdW-DF2": [-0.16, 0.47, 10.0, 10.7, 11.2], "r²SCAN+rVV10": [-0.21, 0.5, 9.7, 10.4, 11.0], "optB88-vdW": [-0.14, 0.45, 10.2, 10.9, 11.4], "RPBE": [-0.39, 0.05, 13.0, 13.1, 13.1], "bonds_at_the_saddle": "C–H 1.57 Å", "log10_prefactor": 14.9}, {"step": "CH3C(O)CC(CH3)O* → CH3CCC(CH3)O* + O*", "times": "3", "rev-vdW-DF2": [-0.23, 0.72, 5.1, 6.3, 7.2], "r²SCAN+rVV10": [-0.25, 0.76, 4.7, 6.1, 7.0], "optB88-vdW": [-0.29, 0.68, 5.6, 6.8, 7.6], "RPBE": [-0.08, 1.01, 2.0, 3.8, 5.1], "bonds_at_the_saddle": "C–O 1.73 Å", "log10_prefactor": 12.7}, {"step": "CH3CCC(CH3)O* → CH3CCCCH3* + O*", "times": "3", "rev-vdW-DF2": [0.17, 1.02, 2.2, 4.0, 5.3], "r²SCAN+rVV10": [0.12, 1.05, 1.9, 3.8, 5.1], "optB88-vdW": [0.08, 0.99, 2.5, 4.3, 5.5], "RPBE": [0.4, 1.26, -0.4, 1.9, 3.5], "bonds_at_the_saddle": "C–O 1.97 Å", "log10_prefactor": 13.0}, {"step": "CH3CCCCH3* → CH3CCCCH2* + H*", "times": "3", "rev-vdW-DF2": [-0.05, 0.73, 6.1, 7.3, 8.1], "r²SCAN+rVV10": [-0.15, 0.72, 6.2, 7.3, 8.1], "optB88-vdW": [0.05, 0.82, 5.1, 6.4, 7.4], "RPBE": [-0.06, 0.9, 4.2, 5.7, 6.7], "bonds_at_the_saddle": "C–H 1.62 Å", "log10_prefactor": 13.6}, {"step": "CH3CCCCH2* → CH3CC* + CH2C*", "times": "3", "rev-vdW-DF2": [0.27, 1.35, -0.5, 2.0, 3.7], "r²SCAN+rVV10": [0.26, 1.41, -1.1, 1.5, 3.3], "optB88-vdW": [0.25, 1.31, 0.0, 2.4, 4.0], "RPBE": [0.48, 1.46, -1.6, 1.1, 2.9], "bonds_at_the_saddle": "C–C 1.91 Å", "log10_prefactor": 13.9}, {"step": "CH3CC* → CH2CC* + H*", "times": "3", "rev-vdW-DF2": [0.47, 1.2, 1.8, 3.7, 5.1], "r²SCAN+rVV10": [0.4, 1.27, 1.1, 3.1, 4.6], "optB88-vdW": [0.57, 1.27, 1.1, 3.1, 4.6], "RPBE": [0.62, 1.29, 0.9, 3.0, 4.5], "bonds_at_the_saddle": "C–H 1.75 Å", "log10_prefactor": 14.3}, {"step": "CH2CC* → CHCC* + H*", "times": "3", "rev-vdW-DF2": [0.36, 1.1, 2.5, 4.3, 5.6], "r²SCAN+rVV10": [0.34, 1.14, 2.1, 4.0, 5.4], "optB88-vdW": [0.37, 1.13, 2.2, 4.1, 5.4], "RPBE": [0.51, 1.24, 1.1, 3.1, 4.6], "bonds_at_the_saddle": "C–H 1.72 Å", "log10_prefactor": 14.0}, {"step": "CH2C* → CHC* + H*", "times": "3", "rev-vdW-DF2": [-0.06, 0.96, 4.4, 6.0, 7.1], "r²SCAN+rVV10": [-0.22, 0.86, 5.6, 7.0, 7.9], "optB88-vdW": [0.02, 1.05, 3.5, 5.2, 6.4], "RPBE": [0.03, 1.05, 3.5, 5.2, 6.5], "bonds_at_the_saddle": "C–H 1.51 Å", "log10_prefactor": 14.5}, {"step": "CHC* → C2* + H*", "times": "3", "rev-vdW-DF2": [0.17, 1.2, 1.5, 3.6, 5.1], "r²SCAN+rVV10": [0.06, 1.19, 1.7, 3.7, 5.1], "optB88-vdW": [0.21, 1.26, 0.9, 3.1, 4.6], "RPBE": [0.25, 1.27, 0.8, 3.0, 4.6], "bonds_at_the_saddle": "C–H 1.57 Å", "log10_prefactor": 14.2}, {"step": "CHCC* + C2* → CCCHCC*", "times": "3", "rev-vdW-DF2": [-0.77, 1.09, 1.4, 3.4, 4.8], "r²SCAN+rVV10": [-0.61, 1.24, -0.2, 2.1, 3.7], "optB88-vdW": [-0.74, 1.13, 1.0, 3.1, 4.5], "RPBE": [-0.91, 1.1, 1.2, 3.3, 4.7], "bonds_at_the_saddle": "C–C 2.00 Å", "log10_prefactor": 13.0}, {"step": "2 H* → H2*", "times": "6", "rev-vdW-DF2": [0.47, 0.48, 7.8, 8.9, 9.7], "r²SCAN+rVV10": [0.49, 0.49, 7.6, 8.8, 9.6], "optB88-vdW": [0.45, 0.48, 8.0, 9.1, 9.9], "RPBE": [0.43, 0.45, 8.3, 9.3, 10.0], "bonds_at_the_saddle": "H–H 1.18 Å", "log10_prefactor": 13.2}, {"step": "H2* → H2(g)", "times": "6", "rev-vdW-DF2": [0.52, 0.52, 9.4, 10.3, 10.9], "r²SCAN+rVV10": [0.71, 0.71, 7.3, 8.5, 9.4], "optB88-vdW": [0.41, 0.41, 10.5, 11.2, 11.6], "RPBE": [0.3, 0.3, 11.7, 12.1, 12.5], "log10_prefactor": 14.8}, {"step": "Rh* → Rh(s)", "reaction_energy_eV": {"rev-vdW-DF2": -1.04, "r²SCAN+rVV10": -1.07, "optB88-vdW": -0.93, "RPBE": -0.76}}, {"step": "Rh(s) + Al* → RhAl(s)", "reaction_energy_eV": {"rev-vdW-DF2": -1.54, "r²SCAN+rVV10": -1.76, "optB88-vdW": -1.51, "RPBE": -1.76}}]}, {"dose": "Al(CH3CH(CH2)CH3)3", "sum": "Al(CH3CH(CH2)CH3)3(g) + 3 CCCHCC* + 6 H* + 6 O* → Al* + 3 CH2CCH2(g) + 6 C2H4(g) + 6 CO(g)", "steps": [{"step": "Al(CH3CH(CH2)CH3)3(g) → Al(CH3CH(CH2)CH3)3*", "rev-vdW-DF2": [-1.73, 0.0, 4.8, 4.7, 4.7], "r²SCAN+rVV10": [-2.06, 0.0, 4.8, 4.7, 4.7], "optB88-vdW": [-1.77, 0.0, 4.8, 4.7, 4.7], "RPBE": [0.54, 0.54, -6.9, -5.9, -5.1]}, {"step": "Al(CH3CH(CH2)CH3)3* → Al(CH3CH(CH2)CH3)2* + CH3CH(CH2)CH3*", "note": "Its lowest proposed path had no saddle. Any further barrier is the height of a pose on that path over the lowest one.", "rev-vdW-DF2": [-0.66, 0.0, 13.0, 13.1, 13.1], "r²SCAN+rVV10": [-0.63, 0.0, 13.0, 13.1, 13.1], "optB88-vdW": [-0.67, 0.0, 13.0, 13.1, 13.1], "RPBE": [-0.79, 0.0, 13.0, 13.1, 13.1], "log10_prefactor": 13.1}, {"step": "Al(CH3CH(CH2)CH3)2* → Al(CH3CH(CH2)CH3)* + CH3CH(CH2)CH3*", "rev-vdW-DF2": [0.01, 0.39, 8.2, 9.0, 9.5], "r²SCAN+rVV10": [0.01, 0.38, 8.4, 9.1, 9.6], "optB88-vdW": [0.12, 0.46, 7.5, 8.4, 9.0], "RPBE": [-0.33, 0.3, 9.2, 9.8, 10.2], "bonds_at_the_saddle": "Al–C 2.69 Å", "log10_prefactor": 12.4}, {"step": "Al(CH3CH(CH2)CH3)* → Al* + CH3CH(CH2)CH3*", "rev-vdW-DF2": [0.83, 1.38, -2.0, 0.5, 2.2], "r²SCAN+rVV10": [0.92, 1.47, -3.0, -0.3, 1.5], "optB88-vdW": [0.89, 1.41, -2.3, 0.2, 2.0], "RPBE": [1.3, 1.87, -7.1, -3.8, -1.4], "bonds_at_the_saddle": "Al–C 2.64 Å", "log10_prefactor": 12.6}, {"step": "CH3CH(CH2)CH3* → CH3C(CH2)CH3* + H*", "times": "3", "rev-vdW-DF2": [-0.41, 0.45, 8.9, 9.6, 10.0], "r²SCAN+rVV10": [-0.52, 0.41, 9.3, 9.9, 10.3], "optB88-vdW": [-0.32, 0.54, 7.9, 8.7, 9.3], "RPBE": [-0.17, 0.62, 7.1, 8.1, 8.8], "bonds_at_the_saddle": "C–H 1.39 Å", "log10_prefactor": 13.5}, {"step": "CH3C(CH2)CH3* → CH3C(CH2)CH2* + H*", "times": "3", "rev-vdW-DF2": [-0.11, 0.72, 6.8, 8.0, 8.8], "r²SCAN+rVV10": [-0.16, 0.72, 6.9, 8.0, 8.8], "optB88-vdW": [-0.03, 0.83, 5.7, 7.0, 8.0], "RPBE": [0.05, 0.86, 5.4, 6.8, 7.8], "bonds_at_the_saddle": "C–H 1.53 Å", "log10_prefactor": 14.3}, {"step": "CH3C(CH2)CH2* → CH3C(CH)CH2* + H*", "times": "3", "rev-vdW-DF2": [0.35, 0.85, 5.4, 6.7, 7.7], "r²SCAN+rVV10": [0.23, 0.78, 6.1, 7.3, 8.2], "optB88-vdW": [0.42, 0.93, 4.5, 6.0, 7.1], "RPBE": [0.41, 0.92, 4.6, 6.1, 7.1], "bonds_at_the_saddle": "C–H 1.65 Å", "log10_prefactor": 14.2}, {"step": "CH3C(CH)CH2* → CH2C(CH)CH2* + H*", "times": "3", "rev-vdW-DF2": [0.34, 0.9, 4.7, 6.1, 7.0], "r²SCAN+rVV10": [0.34, 0.95, 4.2, 5.7, 6.7], "optB88-vdW": [0.41, 0.97, 4.0, 5.5, 6.5], "RPBE": [0.57, 1.08, 2.8, 4.5, 5.7], "bonds_at_the_saddle": "C–H 1.84 Å", "log10_prefactor": 14.0}, {"step": "CH2C(CH)CH2* → CH2CCH2* + CH*", "times": "3", "rev-vdW-DF2": [0.42, 0.83, 5.7, 7.1, 8.1], "r²SCAN+rVV10": [0.41, 0.86, 5.4, 6.8, 7.9], "optB88-vdW": [0.34, 0.87, 5.3, 6.8, 7.8], "RPBE": [0.48, 0.85, 5.5, 6.9, 7.9], "bonds_at_the_saddle": "C–C 2.42 Å", "log10_prefactor": 14.4}, {"step": "CCCHCC* → CHCC* + C2*", "times": "3", "rev-vdW-DF2": [0.77, 1.85, -6.6, -3.3, -0.9], "r²SCAN+rVV10": [0.61, 1.85, -6.6, -3.2, -0.9], "optB88-vdW": [0.74, 1.87, -6.8, -3.4, -1.0], "RPBE": [0.91, 2.01, -8.3, -4.6, -2.1], "bonds_at_the_saddle": "C–C 2.00 Å", "log10_prefactor": 13.0}, {"step": "CH2CCH2* → CH2CCH2(g)", "times": "3", "rev-vdW-DF2": [1.63, 1.63, 1.0, 3.8, 5.8], "r²SCAN+rVV10": [1.8, 1.8, -0.9, 2.3, 4.5], "optB88-vdW": [1.57, 1.57, 1.6, 4.3, 6.3], "RPBE": [0.65, 0.65, 11.4, 12.5, 13.1], "log10_prefactor": 18.2}, {"step": "CHCC* → C2* + CH*", "times": "3", "rev-vdW-DF2": [0.23, 1.34, -0.7, 1.7, 3.4], "r²SCAN+rVV10": [0.1, 1.37, -1.0, 1.4, 3.2], "optB88-vdW": [0.21, 1.44, -1.8, 0.8, 2.6], "RPBE": [0.3, 1.35, -0.8, 1.6, 3.3], "bonds_at_the_saddle": "C–C 2.03 Å", "log10_prefactor": 13.4}, {"step": "CH* + O* → HCO*", "times": "6", "rev-vdW-DF2": [0.17, 1.24, -0.3, 2.0, 3.6], "r²SCAN+rVV10": [0.28, 1.42, -2.3, 0.4, 2.2], "optB88-vdW": [0.29, 1.37, -1.7, 0.8, 2.6], "RPBE": [-0.11, 1.2, 0.1, 2.4, 3.9], "bonds_at_the_saddle": "C–O 1.81 Å", "log10_prefactor": 12.9}, {"step": "HCO* → CO* + H*", "times": "6", "rev-vdW-DF2": [-1.0, 0.66, 7.3, 8.3, 9.0], "r²SCAN+rVV10": [-1.11, 0.68, 7.1, 8.1, 8.9], "optB88-vdW": [-0.91, 0.76, 6.2, 7.4, 8.3], "RPBE": [-1.11, 0.7, 6.8, 7.9, 8.7], "bonds_at_the_saddle": "C–H 1.33 Å", "log10_prefactor": 14.1}, {"step": "C2* + H* → CHC*", "times": "6", "rev-vdW-DF2": [-0.17, 1.03, 2.5, 4.4, 5.8], "r²SCAN+rVV10": [-0.06, 1.13, 1.4, 3.5, 5.0], "optB88-vdW": [-0.21, 1.05, 2.2, 4.2, 5.6], "RPBE": [-0.25, 1.02, 2.5, 4.4, 5.8], "bonds_at_the_saddle": "C–H 1.57 Å", "log10_prefactor": 13.4}, {"step": "CHC* + H* → CH2C*", "times": "6", "rev-vdW-DF2": [0.06, 1.02, 2.1, 4.0, 5.4], "r²SCAN+rVV10": [0.22, 1.08, 1.5, 3.6, 5.0], "optB88-vdW": [-0.02, 1.03, 2.0, 4.0, 5.3], "RPBE": [-0.03, 1.02, 2.1, 4.1, 5.4], "bonds_at_the_saddle": "C–H 1.51 Å", "log10_prefactor": 13.0}, {"step": "CH2C* + H* → CH2CH*", "times": "6", "rev-vdW-DF2": [-0.13, 0.38, 8.8, 9.6, 10.1], "r²SCAN+rVV10": [-0.15, 0.38, 8.8, 9.5, 10.1], "optB88-vdW": [-0.12, 0.38, 8.8, 9.6, 10.1], "RPBE": [-0.25, 0.38, 8.8, 9.6, 10.1], "bonds_at_the_saddle": "C–H 1.71 Å", "log10_prefactor": 12.9}, {"step": "CH2CH* + H* → C2H4*", "times": "6", "rev-vdW-DF2": [-0.27, 0.45, 8.0, 8.9, 9.6], "r²SCAN+rVV10": [-0.22, 0.49, 7.6, 8.6, 9.3], "optB88-vdW": [-0.37, 0.46, 7.9, 8.8, 9.5], "RPBE": [-0.41, 0.45, 8.1, 9.0, 9.6], "bonds_at_the_saddle": "C–H 1.71 Å", "log10_prefactor": 12.9}, {"step": "C2H4* → C2H4(g)", "times": "6", "rev-vdW-DF2": [1.1, 1.1, 5.1, 6.9, 8.2], "r²SCAN+rVV10": [1.27, 1.27, 3.3, 5.5, 7.0], "optB88-vdW": [1.03, 1.03, 5.8, 7.6, 8.8], "RPBE": [0.45, 0.45, 12.0, 12.7, 13.1], "log10_prefactor": 16.6}, {"step": "CO* → CO(g)", "times": "6", "rev-vdW-DF2": [1.88, 1.88, -3.6, -0.3, 2.0], "r²SCAN+rVV10": [2.06, 2.06, -5.5, -1.9, 0.7], "optB88-vdW": [1.81, 1.81, -2.9, 0.3, 2.5], "RPBE": [1.52, 1.52, 0.2, 2.9, 4.7], "log10_prefactor": 16.3}]}]}, "competing_reactions": {"fastest_steps_of_each_reactant_and_ligand": {"Rh(acac)3*": [{"step": "Rh(acac)3* → Rh(acac)3(g)", "rev-vdW-DF2": [1.55, 1.55, 5.8, 8.8, 10.8], "r²SCAN+rVV10": [2.05, 2.05, 0.5, 4.4, 7.1], "optB88-vdW": [1.6, 1.6, 5.3, 8.3, 10.4], "RPBE": [-1.96, 0.0, 13.0, 13.1, 13.1], "log10_prefactor": 22.4}, {"step": "Rh(acac)3* + H* → Rh(acac)2* + Hacac*", "note": "Its top is the highest of several saddles.", "rev-vdW-DF2": [-1.74, 1.06, 2.9, 4.9, 6.3], "r²SCAN+rVV10": [-1.48, 1.1, 2.6, 4.6, 6.1], "optB88-vdW": [-1.82, 0.95, 4.1, 5.9, 7.1], "RPBE": [-1.32, 0.77, 6.0, 7.5, 8.5], "bonds_at_the_saddle": "Rh–O 2.33 Å, O–H 2.55 Å", "log10_prefactor": 14.3}, {"step": "Rh(acac)3* → Rh(acac)2* + acac*", "values": "as above"}], "Al(CH3CH(CH2)CH3)3*": [{"step": "Al(CH3CH(CH2)CH3)3* → Al(CH3CH(CH2)CH3)2* + CH3CH(CH2)CH3*", "values": "as above"}, {"step": "Al(CH3CH(CH2)CH3)3* → Al(CH3CH(CH2)CH3)3(g)", "rev-vdW-DF2": [1.73, 1.73, 0.5, 3.8, 6.0], "r²SCAN+rVV10": [2.06, 2.06, -3.0, 0.8, 3.5], "optB88-vdW": [1.77, 1.77, 0.0, 3.4, 5.7], "RPBE": [-0.54, 0.0, 13.0, 13.1, 13.1], "log10_prefactor": 18.9}], "acac*": [{"step": "acac* → CH3C(O)CC(CH3)O* + H*", "values": "as above"}, {"step": "acac* → CH3CCHC(CH3)O* + O*", "rev-vdW-DF2": [-0.1, 0.39, 9.0, 9.7, 10.1], "r²SCAN+rVV10": [-0.17, 0.42, 8.7, 9.4, 9.9], "optB88-vdW": [-0.17, 0.31, 9.9, 10.4, 10.7], "RPBE": [-0.15, 0.47, 8.2, 9.0, 9.5], "bonds_at_the_saddle": "C–O 1.95 Å", "log10_prefactor": 13.1}, {"step": "acac* → CH3C(CH)O* + CH3CO*", "rev-vdW-DF2": [0.08, 0.65, 6.8, 8.0, 8.8], "r²SCAN+rVV10": [-0.03, 0.63, 7.0, 8.2, 9.0], "optB88-vdW": [0.06, 0.62, 7.2, 8.3, 9.0], "RPBE": [-0.17, 0.47, 8.7, 9.5, 10.1], "bonds_at_the_saddle": "C–C 2.08 Å", "log10_prefactor": 13.7}], "CH3CH(CH2)CH3*": [{"step": "CH3CH(CH2)CH3* → CH3C(CH2)CH3* + H*", "values": "as above"}]}, "the_precursor_alone": {"about": "One dose and purge of the precursor on the clean face at 400 °C, in rev-vdW-DF2's simulation.", "gases_given_off_less_taken_up_per_nm2": {"H2(g)": 2.7, "Rh(acac)3(g)": -0.28, "CO(g)": 0.0086}, "left_on_each_nm2": {"O*": 1.7, "C2*": 0.98, "CCCHCC*": 0.44, "Rh*": 0.19}, "one_of_its_routes": "Rh(acac)3(g) → Rh* + 3 CCCHCC* + 9 H2(g) + 6 O*", "steps": [{"step": "Rh(acac)3(g) → Rh(acac)3*", "values": "as above"}, {"step": "Rh(acac)3* → Rh(acac)2* + acac*", "values": "as above"}, {"step": "Rh(acac)2* → Rh(CH3C(O)CC(CH3)O)(acac)* + H*", "values": "as above"}, {"step": "Rh(CH3C(O)CC(CH3)O)(acac)* → Rh(acac)* + CH3C(O)CC(CH3)O*", "values": "as above"}, {"step": "Rh(acac)* → Rh(CH3C(O)CC(CH3)O)* + H*", "values": "as above"}, {"step": "Rh(CH3C(O)CC(CH3)O)* → Rh* + CH3C(O)CC(CH3)O*", "values": "as above"}, {"step": "acac* → CH3C(O)CC(CH3)O* + H*", "values": "as above"}, {"step": "CH3C(O)CC(CH3)O* → CH3CCC(CH3)O* + O*", "times": "3", "values": "as above"}, {"step": "CH3CCC(CH3)O* → CH3CCCCH3* + O*", "times": "3", "values": "as above"}, {"step": "CH3CCCCH3* → CH3CCCCH2* + H*", "times": "3", "values": "as above"}, {"step": "CH3CCCCH2* → CH3CC* + CH2C*", "times": "3", "values": "as above"}, {"step": "CH3CC* → CH2CC* + H*", "times": "3", "values": "as above"}, {"step": "CH2CC* → CHCC* + H*", "times": "3", "values": "as above"}, {"step": "CH2C* → CHC* + H*", "times": "3", "values": "as above"}, {"step": "CHC* → C2* + H*", "times": "3", "values": "as above"}, {"step": "CHCC* + C2* → CCCHCC*", "times": "3", "values": "as above"}, {"step": "2 H* → H2*", "times": "9", "values": "as above"}, {"step": "H2* → H2(g)", "times": "9", "values": "as above"}]}, "by_thermodynamics": {"about": "Each reactant's most favourable overall reaction by itself or with the film, whatever its rate, among the calculated solids and this network's gases, by rev-vdW-DF2's free energy at 300 °C.", "Rh(acac)3": {"reaction": "4 RhAl(s) + Rh(acac)3(g) → 2 Al2O3(s) + 5 Rh(s) + 39/4 C(s) + 21/4 CH4(g)", "electronic energy, and free energy at 200, 300 and 400 °C with each gas at 1 bar, in eV": {"rev-vdW-DF2": [-16.1, -18.18, -18.53, -18.85], "r²SCAN+rVV10": [-16.88, -18.96, -19.31, -19.63], "optB88-vdW": [-17.18, -19.26, -19.6, -19.93], "RPBE": [-12.14, -14.22, -14.56, -14.89]}, "agreement": "The functionals agree on the sign at 300 °C, where they differ by up to 5.04 eV, or 28% of its mean size."}, "Al(CH3CH(CH2)CH3)3": {"reaction": "Al(CH3CH(CH2)CH3)3(g) → 1/4 Al4C3(s) + 9/2 C(s) + 27/4 CH4(g)", "electronic energy, and free energy at 200, 300 and 400 °C with each gas at 1 bar, in eV": {"rev-vdW-DF2": [-2.94, -6.81, -7.52, -8.21], "r²SCAN+rVV10": [-3.08, -6.95, -7.65, -8.34], "optB88-vdW": [-2.96, -6.83, -7.54, -8.23], "RPBE": [-3.07, -6.94, -7.64, -8.34]}, "agreement": "The functionals agree on the sign at 300 °C, where they differ by up to 0.13 eV, or 2% of its mean size."}}, "decomposition_in_the_gas": {"method": "Single points in Gaussian bases in our DFT code, on PBE0-D3(BJ) structures, for the single steps that a search with the learned potential OrbMol-v2 found likeliest. Saddles have transition-state theory's rates, and bonds that break without one a ceiling, from rejoining at every collision. The rates are for 10 Pa of the vapour in 100 Pa of N2, and are forward ones alone, so less is lost where the products rejoin. Surfaces, chains and routes of several steps aren't counted, and can be far faster. Against 5 measured rates of silanes' and aluminium alkyls' eliminations at high pressure, the rates were off by a mean factor of 18.1 in ωB97M-V, 19.8 in PBE0-D3(BJ) and 86.0 in r²SCAN-D4. As free-energy barriers, in ωB97M-V, 8 differences between them of over 0.2 eV (0.68 on average) were 29% off, and 100% had the right sign. So ωB97M-V missed our pass mark (tenfold, with differences under 50% off and 85% right in sign). No transition metal's rate was checked, nor the slowing at low pressure. These rates aren't in the simulation.", "Rh(acac)3": {"fastest_at_400_°C": "Rh(acac)3 → Rh(acac)2 + acac", "log10 of a ceiling on the calculated channels' forward rate per second at 200, 300 and 400 °C": {"ωB97M-V": [-8.3, -3.0, 0.8], "PBE0-D3(BJ)": [-8.3, -2.9, 0.8], "r²SCAN-D4": [-11.1, -5.8, -1.7], "ωB97M(2)": [-11.8, -5.9, -1.7]}}, "Al(CH3CH(CH2)CH3)3": {"fastest_at_400_°C": "Al(CH3CH(CH2)CH3)3 → AlH(CH3CH(CH2)CH3)2 + CH3C(CH2)CH3", "doubts": ["Some of these results are doubtful; see the notes after them."], "log10 of the calculated channels' forward rate per second at 200, 300 and 400 °C": {"ωB97M-V": [1.4, 3.6, 5.1], "PBE0-D3(BJ)": [2.2, 4.3, 5.7], "r²SCAN-D4": [3.6, 5.4, 6.4], "ωB97M(2)": [1.1, 3.3, 4.9], "CCSD(T)": [1.1, 3.3, 4.9]}, "notes_on_the_results": {"doubts": ["This molecule is one of the check's. At 140 °C and high pressure, ωB97M-V's rate for single molecules is 280 times too fast."]}}}}, "simulated_growth": {"about": "Simulated every 25 °C. Growth is the metal's atoms a nm² in the last cycle, and counts from 0.15. It's unlimited, as in chemical vapour deposition, if it's over 30 or if a dose of the precursor by itself still deposits over a quarter as much after 200 to 1,900 s of it, on the shared steps, which lack any traps or routes that this cycle's add. That deposit may then still be changing, by tenfold or more. What one reactant deposits otherwise is named at about that share, and etching is a net loss of the metal. Such rates assume an endless supply of gas. Self-limited growth needn't be saturated, since the cycle may clear the residues that stop a reactant by itself. A window is where growth is self-limited, the metal's share of the deposit is within 9 at.% of the film's, the precursor doesn't go on depositing with its residues, and no foreign solid is named. One is named only if it's favoured at the end of every dose (in unlimited growth, of the precursor's), among the elements and the incomplete set of compounds, nearly all binary, that were calculated. The face also has to hold over one atom a nm² of each of its foreign elements, even if only in whole ligands, so a solid may be favoured within a window too. Of several, the one that gains most for each of its atoms is named, though another may be more stable. All four functionals put every checked deposition from a halide, a carbonyl or RuO4 too far uphill, by about half of its enthalpy's mean size, so a lack of growth, or etching, may be false even where they agree.", "doubt": "The precursor's carbon has no sink in the model's main runs, so any that stays shuts the face, and limits the growth by assumption. A lack of deposition by the precursor alone, or a window's upper end, is therefore no sign that it's stable. In the other limit, if its carbon can also become graphite with no barrier, which may be too easy, the precursor alone still stops up to 650 °C in rev-vdW-DF2. Other residues, or fragments that don't reach bare C, can still shut the face, so that is no sign of stability either.", "rev-vdW-DF2": {"outcomes": {"50 to 175 °C": "no growth of RhAl, with solid C favoured", "200 °C": "no growth of RhAl, with solid Al2O3 favoured; the co-reactant by itself, from the clean face, goes on depositing its own metal", "225 to 375 °C": "the cycles deposit an excess of the co-reactant's metal, with solid Al2O3 favoured; the co-reactant by itself, from the clean face, goes on depositing its own metal", "400 to 650 °C": "the cycles deposit an excess of the co-reactant's metal, with solid C favoured; the co-reactant by itself, from the clean face, goes on depositing its own metal"}, "°C": [100, 150, 200, 250, 300, 350, 400], "Rh in a cycle": [0, 0, 0, 0, 0, 0, 0], "Al in a cycle": [0, 0, 0.36, 7.9, 96, 90, 130], "Rh from the precursor alone, with no sink for its carbon": [0, 0, 0, 0, 0, 0, 0], "Rh from the precursor alone, if its residues can form solids, and its carbon graphite, with no barrier": [0, 0, 0, 0, 0, 0, 0], "atoms from Al(CH3CH(CH2)CH3)3 alone, in one dose after a long exposure of the clean face": [0, 0, 0.36, 7.9, 1.5, 0.7, 0.35], "still_changing_in_the_last_cycle": "200, 325 and 375 to 525 °C", "C left in broken ligands by its first dose": [6.0, 6.1, 5.4, 5.1, 4.8, 4.5, 4.2], "at_200_°C_where_the_cycles_give_no_growth": {"left_on_each_nm2": {"Al*": 16, "Al(CH3CH(CH2)CH3)*": 3.2, "O*": 2.4, "CCCHCC*": 1.1}, "most_limiting_step": "CH2CCH2* → CH2CCH2(g), in the dose and purge of Al(CH3CH(CH2)CH3)3. Its barrier on the bare face is 1.63 eV. Made ten times faster both ways, it raises the growth a few cycles later from 2e-08 to 5.9e-08, the most of 1 tried that pile up no residue. Over the last 20 of 200 more cycles the mean growth is 1.9e-07 with that haste, and 1.5e-08 without."}}, "r²SCAN+rVV10": {"outcomes": {"50 to 175 °C": "no growth of RhAl, with solid C favoured", "200 °C": "no growth of RhAl, with solid Al2O3 favoured", "225 °C": "no growth of RhAl, with solid Al2O3 favoured; the co-reactant by itself, from the clean face, goes on depositing its own metal", "250 to 425 °C": "the cycles deposit an excess of the co-reactant's metal, with solid Al2O3 favoured; the co-reactant by itself, from the clean face, goes on depositing its own metal", "450 to 650 °C": "the cycles deposit an excess of the co-reactant's metal, with solid C favoured; the co-reactant by itself, from the clean face, goes on depositing its own metal"}, "°C": [100, 150, 200, 250, 300, 350, 400], "Rh in a cycle": [0, 0, 0, 0, 0, 0, 0], "Al in a cycle": [0, 0, 0, 1.0, 15, 92, 130], "Rh from the precursor alone, with no sink for its carbon": [0, 0, 0, 0, 0, 0, 0], "Rh from the precursor alone, if its residues can form solids, and its carbon graphite, with no barrier": [0, 0, 0, 0, 0, 0, 0], "atoms from Al(CH3CH(CH2)CH3)3 alone, in one dose after a long exposure of the clean face": [0, 0, 0.044, 1.0, 15, 7.7, 20], "still_changing_in_the_last_cycle": "225 and 350 to 550 °C", "C left in broken ligands by its first dose": [4.4, 8.4, 8.1, 6.8, 6.1, 5.3, 4.9], "at_225_°C_where_the_cycles_give_no_growth": {"left_on_each_nm2": {"Al*": 16, "Al(CH3CH(CH2)CH3)*": 3.2, "O*": 3.0, "CCCHCC*": 1.5}, "most_limiting_step": "The face is still slowly filling with C and O, of which the doses remove less than they bring."}}, "optB88-vdW": {"outcomes": {"50 to 150 °C": "no growth of RhAl, with solid C favoured", "175 °C": "no growth of RhAl, with solid Al2O3 favoured", "200 to 225 °C": "no growth of RhAl, with solid Al2O3 favoured; the co-reactant by itself, from the clean face, goes on depositing its own metal", "250 to 425 °C": "the cycles deposit an excess of the co-reactant's metal, with solid Al2O3 favoured; the co-reactant by itself, from the clean face, goes on depositing its own metal", "450 to 650 °C": "the cycles deposit an excess of the co-reactant's metal, with solid C favoured; the co-reactant by itself, from the clean face, goes on depositing its own metal"}, "°C": [100, 150, 200, 250, 300, 350, 400], "Rh in a cycle": [0, 0, 0, 0, 0, 0, 0], "Al in a cycle": [0, 0, 0.17, 3.9, 47, 140, 310], "Rh from the precursor alone, with no sink for its carbon": [0, 0, 0, 0, 0, 0, 0], "Rh from the precursor alone, if its residues can form solids, and its carbon graphite, with no barrier": [0, 0, 0, 0, 0, 0, 0], "atoms from Al(CH3CH(CH2)CH3)3 alone, in one dose after a long exposure of the clean face": [0, 0, 0.17, 3.9, 23, 46, 2.2], "still_changing_in_the_last_cycle": "150 to 175 and 475 °C", "C left in broken ligands by its first dose": [8.5, 7.8, 6.3, 6.3, 6.0, 5.7, 5.3], "at_225_°C_where_the_cycles_give_no_growth": {"left_on_each_nm2": {"Al*": 16, "Al(CH3CH(CH2)CH3)*": 3.2, "O*": 2.6, "CCCHCC*": 1.3}, "most_limiting_step": "The face is still slowly filling with C and O, of which the doses remove less than they bring."}}, "RPBE": {"outcomes": {"50 to 650 °C": "no growth of RhAl"}, "°C": [100, 150, 200, 250, 300, 350, 400], "Rh in a cycle": [0, 0, 0, 0, 0, 0, 0], "Al in a cycle": [0, 0, 0, 0, 0, 0, 0], "Rh from the precursor alone, with no sink for its carbon": [0, 0, 0, 0, 0, 0, 0], "Rh from the precursor alone, if its residues can form solids, and its carbon graphite, with no barrier": [0, 0, 0, 0, 0, 0, 0], "C left in broken ligands by its first dose": [0, 0, 0, 0, 0, 0, 0], "at_400_°C_where_the_cycles_give_no_growth": {"left_on_each_nm2": {}}}, "rev-vdW-DF2, if every adsorbate crowds every other": {"50 °C": "no growth of RhAl", "75 to 125 °C": "no growth of RhAl, with solid C favoured", "150 to 550 °C": "no growth of RhAl, with solid Al2O3 favoured", "575 to 650 °C": "no growth of RhAl, with solid C favoured"}}, "one_simulated_cycle": {"about": "Cycle 100 of rev-vdW-DF2's simulation at 400 °C, on each nm². Only the largest amounts are given.", "doses": [{"dose": "Rh(acac)3", "gases_given_off_less_taken_up": {"CH3C(CH2)CH3(g)": 0.016, "H2(g)": 0.0083}, "left_after_its_purge": {"Al*": 16, "CCCHCC*": 3.6, "Al(CH3CH(CH2)CH3)*": 3.2, "O*": 0.65}, "change_in_solids": {}}, {"dose": "Al(CH3CH(CH2)CH3)3", "gases_given_off_less_taken_up": {"CH3C(CH2)CH3(g)": 400, "H2(g)": 200, "Al(CH3CH(CH2)CH3)3(g)": -130, "CH3CH(CH3)CH3(g)": 0.041, "CH2CCH2(g)": 0.009, "CO(g)": 0.0053}, "left_after_its_purge": {"Al*": 16, "CCCHCC*": 3.6, "Al(CH3CH(CH2)CH3)*": 3.2, "O*": 0.64}, "change_in_solids": {"Al(s)": 130}}], "atoms_still_piling_up_in_each_cycle": {"C": 0.015}}, "simulated_window_up_to_400_°C": {"rev-vdW-DF2": "none", "r²SCAN+rVV10": "none", "optB88-vdW": "none", "RPBE": "none", "agreement": "No functional has one.", "rev-vdW-DF2, if every adsorbate crowds every other": "none"}}